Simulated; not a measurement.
{"formula": "Zr2CoNi", "space_group": "P2_1/m", "property": "Bader charges", "method": {"name": "r²SCAN, with Bader's analysis of the density", "program": "our DFT code", "known_error": "In our tests on over 100 crystals, our DFT code's and VASP's mean charges of an element differed by 0.01 e in the median, and by about 0.3 e at most, in perchlorates, where our DFT code's match a calculation with all the electrons."}, "notes": ["A Bader charge is not an oxidation state: in a salt it's usually smaller, and in an alloy it also counts how the atoms share the space.", "Our own script averages the atoms' charges, and gives any maximum of the density on a bond between two like atoms of a non-metal or metalloid to those atoms.", "Electrons between the atoms, as in an electride, count as an atom's unless the density has a maximum there.", "The remaining notes are on the crystal's structure and ground state.", "r²SCAN puts the magnetic metals Cr, Fe and Co too low in energy beside many of their compounds, so one that has been made can seem unstable, most of all where that element is among its competing phases.", "r²SCAN can give a metal moments that are too large, or that the real one lacks, and can choose the wrong order."], "caution": "The crystal's structure or ground state is in some doubt; see the notes after the results.", "values": {"mean_charges_e": {"Zr": 1.39, "Co": -1.38, "Ni": -1.39}, "mean_basin_volumes_Å3": {"Zr": 14.6, "Co": 18.2, "Ni": 18.0}}, "structure": {"cell": {"a": 5.234, "b": 4.103, "c": 6.396, "beta": 107.71}, "sites": [["Zr", "2e", 0.2208, 0.25, 0.433], ["Zr", "2e", 0.2225, 0.25, 0.9291], ["Co", "2e", 0.6732, 0.25, 0.2903], ["Ni", "2e", 0.6672, 0.25, 0.7941]], "relaxed_in": "r²SCAN", "starting_structure": "a calculated one from the Alexandria database"}, "ground_state": {"method": "r²SCAN", "program": "our DFT code", "energy_above_hull_meV_per_atom": 57, "magnetic_order": "antiferromagnetic"}, "notes_on_the_results": {"notes": ["The remaining notes are on the crystal's structure and ground state.", "Another structure of this formula, one from the Materials Project in space group Amm2, lies 9 meV per atom below the crystal."]}, "run_times": {"this_property": ["Our DFT code, r²SCAN single point with Bader charges (8 atoms, 648 k-points, spin-polarised): 2.4 min on 16 vCPUs (AMD EPYC)."]}}